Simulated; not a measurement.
{"material": "amorphous HfAl₂O₅", "defect": "Si in place of O", "method": "These results are calculated by density functional theory, in the hybrid HSE06 unless a key names another functional. The film is modelled by 6 periodic cells, with no surface, which were chosen from 8 for a low energy and a wide gap. First the learned potential PET-MAD-S 1.6 quenched them from the melt at about 70 K/ps, with springs to keep hot anions from pairing. r²SCAN then aged each by keeping whichever of over 100 local disturbances lowered it, and r²SCAN+rVV10 relaxed it to zero stress. Plain r²SCAN then relaxed its atoms once more. Each site is a random O atom of a cell. The film only relaxes about the defect, and isn't melted or annealed with it, so an impurity that was there during growth may be bonded otherwise. Our plane-wave PAW DFT code relaxed each charge at fixed volume and spin, first in r²SCAN (500 eV) from distorted starts and from the neighbouring charges' structures, and then in HSE06 (450 eV) from the best of those, at the k-point (¼, ¼, ¼), with Γ too for the band edges. Spin–orbit coupling and zero-point motion are left out. Charged cells have Kumagai and Oba's correction, and vertical levels that of Gake et al., both in our own code, with the film's dielectric constants from perturbation theory in r²SCAN, at Γ in one to three of its cells.", "known_error": "In our tests, mostly on vacancies, H and main-group guests in oxides and nitrides, a site's thermodynamic level in HSE06 moved by 0.05 eV in VASP at the same structures (root mean square), by 0.2 in a cell four times as large, and by 0.2 with 60% more starts, which moved a mean of six sites by 0.1. Most hardly moved, and a few by 1 eV or more. Those starts moved HSE06's vertical levels by 0.4 eV, and formation energies in both HSE06 and r²SCAN by 0.2, apart from two sites in Si₃N₄. Where we compared them, HSE06's gaps of such cells lay from about 1.5 eV under measured ones (SiO₂ and AlN) to about 1 over (Nb₂O₅), so whether a level near an edge is in a real film's gap isn't settled.", "check_against_measurements": "In HSE06, eleven vertical levels in amorphous oxides were 0.9 eV from measured absorption, photoemission and detrapping energies (root mean square), which misses our bar of 0.6, though an absorption also has the attraction that these leave out. The error in a change was 1.2 eV, against 2.1 for predicting none. HSE06's thermodynamic levels in two silicate glasses failed against redox potentials in melts: under 80% of pairs were in order, and changes were worse than predicting none. A melt compensates each charge and these cells don't, and the errors follow the defect's charge, by about 1 eV for each unit.", "definitions": "A level is the Fermi level at which two relaxed charges are equal in energy, whatever barrier lies between them. A vertical level keeps the atoms of its first charge, and has no attraction between electron and hole. Each method's edges are its own highest filled and lowest empty levels of the same cell with nothing added. They can be tail states, and they and the film's own traps can lie on the miscoordinated atoms that a fast quench leaves. U is the level at which a charge gains an electron less that at which it loses one. It is given only at sites where every carrier is on or beside the defect, so its mean needn't be the difference of the mean levels. A carrier counts as spread if under about half of it lies in a sphere of 15 atoms' volume. So small a cell can't hold a shallow, hydrogen-like state. A state with no unpaired electron is spin-restricted. Each method has its own state of each charge, which is the lowest that it found, except that one with a spread carrier has to be 0.7 eV lower to count, and one with a carrier trapped elsewhere 0.5 eV. Charges that weren't tried can be lower, as the film itself can trap further carriers. A bond is any contact within 0.45 Å of the covalent radii's sum that no third atom bridges at over 80°. Formation energies have the Fermi level at the method's own valence edge, and exchange atoms with Si and O₂ molecules. They leave out what the glass itself gained, where undoing the defect shows a gain. An atom's spin or share is that in its Voronoi cell.", "charges_tried": ["+2", "+1", "0", "−1", "−2"], "site": "5 of 6", "place_angstrom": [2.01, 6.57, 4.81], "bonds_of_the_O_that_was_there_in_r2scan": "Al at 1.75, Al at 1.77, Hf at 2.03 Å", "the_host_cells_atoms_by_number_of_bonds_in_r2scan": {"Al": {"4": 15, "5": 12, "6": 1}, "Hf": {"5": 1, "6": 10, "7": 3}, "O": {"2": 6, "3": 56, "4": 8}}, "structure_before_relaxing_made_from_the_r2scan_host": {"lattice_angstrom": [[10.618, 0.159, -0.004], [0.159, 11.308, 0.23], [-0.005, 0.229, 10.898]], "positions_angstrom": {"Al1": [0.99, 9.96, 5.15], "Al2": [2.52, 11.26, 3.13], "Al3": [4.6, 9.72, 4.42], "Al4": [9.24, 10.96, 9.61], "Al5": [4.25, 2.27, 3.97], "Al6": [3.45, 5.4, 7.94], "Al7": [0.37, 10.29, 1.71], "Al8": [7.95, 9.86, 1.03], "Al9": [1.33, 5.86, 6.26], "Al10": [2.02, 4.98, 10.68], "Al11": [8.77, 0.58, 6.3], "Al12": [4.76, 6.37, 10.6], "Al13": [8.96, 1.45, 0.62], "Al14": [5.3, 5.09, 2.77], "Al15": [1.32, 0.73, 10.4], "Al16": [6.18, 1.04, 2.01], "Al17": [0.28, 8.64, 10.12], "Al18": [4.34, 3.21, 1.13], "Al19": [1.11, 1.17, 5.49], "Al20": [1.08, 3.37, 8.15], "Al21": [9.32, 8.65, 3.55], "Al22": [3.36, 9.65, 9.55], "Al23": [10.14, 5.83, 8.77], "Al24": [3.46, 7.29, 4.1], "Al25": [6.49, 0.38, 4.96], "Al26": [2.28, 7.64, 0.85], "Al27": [2.99, 8.5, 6.92], "Al28": [2.62, 1.19, 8.22], "Hf29": [7.99, 7.47, 10.2], "Hf30": [9.93, 8.75, 7.07], "Hf31": [6.82, 5.94, 7.63], "Hf32": [9.13, 1.92, 3.62], "Hf33": [6.51, 9.34, 7.4], "Hf34": [1.32, 2.82, 2.35], "Hf35": [6.52, 7.05, 4.59], "Hf36": [5.72, 0.67, 9.84], "Hf37": [5.57, 2.73, 7.17], "Hf38": [8.48, 2.88, 8.6], "Hf39": [5.12, 9.12, 1.51], "Hf40": [1.18, 5.87, 3.1], "Hf41": [9.1, 4.32, 5.71], "Hf42": [8.8, 5.41, 2.33], "O43": [9.84, 7.03, 2.91], "O44": [-0.4, 8.75, 5.03], "O45": [10.76, 5.18, 5.09], "O46": [4.16, 9.29, 8.01], "O47": [4.97, 4.94, 0.99], "O48": [6.89, 5.74, 3.03], "O49": [3.45, 5.52, 9.72], "O50": [10.42, 11.64, 10.9], "O51": [6.49, 10.65, 1.79], "O52": [8.18, 5.79, 0.59], "O53": [8.33, 10.14, 6.82], "O54": [2.52, 7.51, 2.63], "O55": [5.89, 7.5, 6.52], "O56": [1.64, 2.17, 9.41], "O57": [6.76, 1.24, 6.45], "O58": [10.59, 6.75, 7.27], "O59": [5.05, 4.78, 7.62], "O60": [10.23, 1.65, 1.87], "O61": [4.64, 5.96, 4.13], "O62": [2.31, 4.28, 3.22], "O63": [3.49, 8.68, 5.24], "O64": [6.07, 6.77, 9.51], "O65": [2.81, 6.82, 7.22], "O66": [4.97, 3.37, 2.82], "O67": [10.62, 11.42, 5.97], "O68": [7.7, 8.43, 4.06], "O69": [5.77, 10.23, 5.6], "O70": [8.99, 0.97, 8.14], "O71": [7.84, 5.96, 5.76], "O72": [7.95, 7.96, 8.06], "O73": [8.13, 0.37, 4.42], "O74": [9.1, 2.97, 10.39], "O75": [4.14, 7.57, 0.55], "O76": [10.39, 9.83, 8.73], "O77": [0.83, 8.78, 0.91], "O78": [2.26, -0.05, 4.84], "O79": [2.14, 8.4, 9.92], "O80": [8.38, 5.52, 8.87], "O81": [8.55, 3.84, 3.77], "O82": [9.14, 2.3, 5.74], "O83": [1.06, 10.2, 3.36], "O84": [5.16, 8.28, 3.45], "O85": [6.88, 8.38, 0.8], "O86": [0.81, 4.68, 9.48], "O87": [9.29, 9.92, 2.24], "O88": [1.63, 1.9, 6.98], "O89": [1.64, 6.0, 0.91], "O90": [4.33, 1.43, 8.38], "O91": [7.76, 1.75, 1.97], "O92": [5.18, 1.71, 0.68], "O93": [10.57, 4.48, 2.12], "O94": [4.48, 10.43, 10.74], "O95": [1.75, 0.12, 1.15], "O96": [4.0, 10.35, 2.89], "O97": [7.82, 0.41, 10.65], "O98": [10.08, 7.26, 9.83], "O99": [0.55, 2.11, 4.11], "O100": [2.31, 11.07, 9.36], "O101": [10.04, 3.94, 7.63], "O102": [2.12, 4.47, 7.22], "O103": [8.93, 9.39, 10.57], "O104": [7.35, 3.9, 7.08], "O105": [2.63, 3.32, 0.68], "O106": [5.53, 1.03, 3.66], "O107": [4.38, 2.61, 5.63], "O108": [2.95, 1.66, 2.95], "O109": [6.58, 10.49, 9.0], "O110": [6.56, 2.34, 9.05], "O111": [1.36, 9.09, 6.71], "Si112": [2.01, 6.57, 4.81]}}, "gap_in_hse06_ev": 5.74, "gap_in_r2scan_ev": 4.64, "levels": [{"charges": "+2/+1", "above_valence_edge_in_hse06_ev": 4.24, "below_conduction_edge_in_hse06_ev": 1.5, "above_valence_edge_in_r2scan_ev": 3.37}, {"charges": "+1/0", "above_valence_edge_in_hse06_ev": 3.73, "below_conduction_edge_in_hse06_ev": 2.01, "above_valence_edge_in_r2scan_ev": 2.94}, {"charges": "0/−1", "above_valence_edge_in_hse06_ev": 4.58, "below_conduction_edge_in_hse06_ev": 1.16, "above_valence_edge_in_r2scan_ev": 3.76, "notes_on_hse06": ["Here a carrier lies mainly on the film's atoms beyond the defect's first neighbours at charge −1, in a trap that the film has anyway or that the defect made."]}, {"charges": "−1/−2", "above_valence_edge_in_hse06_ev": 5.08, "below_conduction_edge_in_hse06_ev": 0.66, "above_valence_edge_in_r2scan_ev": 3.93, "notes_on_hse06": ["Here a carrier lies mainly on the film's atoms beyond the defect's first neighbours at charge −1, in a trap that the film has anyway or that the defect made."]}, {"charges": "+2/0", "above_valence_edge_in_hse06_ev": 3.98, "below_conduction_edge_in_hse06_ev": 1.76, "above_valence_edge_in_r2scan_ev": 3.15}], "vertical_levels": [{"from_charge": "+1", "to_charge": "+2", "above_valence_edge_in_hse06_ev": 1.95, "below_conduction_edge_in_hse06_ev": 3.79}, {"from_charge": "+1", "to_charge": "0", "above_valence_edge_in_hse06_ev": 4.84, "below_conduction_edge_in_hse06_ev": 0.9}, {"from_charge": "0", "to_charge": "+1", "above_valence_edge_in_hse06_ev": 2.29, "below_conduction_edge_in_hse06_ev": 3.45}, {"from_charge": "−2", "to_charge": "−1", "above_valence_edge_in_hse06_ev": 2.87, "below_conduction_edge_in_hse06_ev": 2.87}], "u_by_charge_in_hse06_ev": {"+1": -0.51}, "states_in_hse06": [{"charge": "+2", "unpaired_electrons": 0, "carriers": "on or beside the defect", "lowest_of_the_charges_tried_at_fermi_levels": "below 3.98 eV", "formation_energy_in_r2scan_ev": 2.49, "correction_included_in_hse06_ev": 0.86, "bonds_of_the_added_Si": "O at 1.75, O at 1.75, Al at 2.51, Hf at 2.68 Å", "new_bonds_between_anions": ["O43–Si112 at 1.75 Å", "O45–Si112 at 1.75 Å"], "unpaired_electrons_tried_in_either_method": [0, 2], "starts": {"HSE06": 1, "r²SCAN": 17}, "largest_force_ev_per_angstrom": 0.025, "relaxed_positions_of_atoms_that_moved_over_0.15_angstrom": {"Al1": [0.89, 10.09, 5.07], "Al2": [2.51, 11.16, 2.99], "Al3": [4.74, 9.78, 4.45], "Al4": [8.98, 10.77, 9.54], "Al5": [3.98, 2.29, 4.11], "Al6": [3.58, 5.45, 7.86], "Al7": [0.21, 10.35, 1.76], "Al8": [7.9, 9.69, 1.12], "Al9": [1.32, 5.86, 6.66], "Al10": [2.35, 4.93, 10.66], "Al12": [4.8, 6.54, 10.51], "Al13": [8.75, 1.44, 0.65], "Al14": [5.07, 5.09, 2.66], "Al15": [1.32, 0.44, 10.28], "Al17": [0.18, 8.88, 10.2], "Al18": [3.92, 2.47, 1.43], "Al19": [1.31, 1.49, 5.2], "Al20": [1.13, 3.11, 8.07], "Al21": [9.62, 8.33, 3.44], "Al22": [3.51, 9.52, 9.61], "Al23": [10.11, 5.75, 8.9], "Al24": [3.15, 7.36, 3.89], "Al25": [6.12, 0.88, 5.21], "Al26": [2.4, 7.77, 0.75], "Al27": [2.98, 8.57, 6.79], "Hf32": [9.09, 1.72, 3.57], "Hf34": [1.52, 3.35, 2.75], "Hf35": [6.42, 6.97, 4.5], "Hf37": [5.7, 2.79, 7.39], "Hf38": [8.59, 2.64, 8.52], "Hf40": [0.09, 6.04, 0.84], "Hf41": [9.15, 4.3, 5.91], "Hf42": [8.63, 5.42, 2.81], "O43": [10.51, 6.72, 3.05], "O45": [11.02, 5.35, 5.3], "O47": [5.07, 5.42, 1.0], "O48": [6.7, 5.26, 3.26], "O49": [3.59, 5.56, 9.6], "O50": [10.6, 10.94, 10.72], "O52": [8.61, 6.09, 0.94], "O53": [8.3, 10.1, 6.68], "O54": [3.27, 8.08, 2.28], "O55": [6.02, 7.57, 6.41], "O57": [6.92, 1.31, 6.77], "O58": [10.58, 6.74, 7.47], "O59": [5.14, 4.84, 7.43], "O60": [9.87, 0.82, 1.86], "O61": [4.52, 6.21, 3.94], "O62": [2.42, 2.92, 4.65], "O63": [3.54, 8.64, 5.1], "O65": [2.81, 6.78, 6.98], "O66": [4.37, 3.52, 2.82], "O67": [10.49, 11.66, 5.55], "O68": [8.19, 7.31, 3.54], "O69": [5.63, 10.52, 5.78], "O70": [9.08, 0.76, 8.14], "O73": [7.79, 0.68, 4.58], "O74": [9.32, 2.69, 10.31], "O75": [4.12, 7.9, -0.04], "O76": [10.19, 9.68, 8.63], "O77": [0.6, 8.12, 1.05], "O78": [2.2, 0.04, 4.65], "O79": [1.96, 8.65, 10.0], "O80": [8.36, 5.63, 9.07], "O81": [8.77, 3.77, 4.02], "O82": [9.26, 2.38, 6.21], "O83": [1.09, 9.99, 3.28], "O84": [5.78, 8.62, 3.58], "O85": [6.77, 8.27, 0.82], "O86": [0.7, 4.98, 10.07], "O87": [9.26, 9.58, 2.25], "O89": [2.14, 6.02, 0.91], "O91": [7.67, 1.94, 2.0], "O92": [5.21, 1.56, 0.73], "O93": [10.45, 4.43, 1.95], "O94": [4.59, 10.53, 10.74], "O95": [1.73, -0.19, 1.03], "O99": [0.36, 2.13, 3.8], "O100": [2.49, 10.99, 9.25], "O101": [10.18, 4.08, 7.9], "O102": [2.11, 4.49, 7.56], "O103": [8.79, 9.27, 10.58], "O104": [7.5, 3.97, 7.24], "O106": [5.38, 1.18, 3.6], "O107": [4.85, 2.22, 5.68], "O108": [2.92, 1.58, 2.59], "O109": [6.83, 10.48, 9.01], "O110": [6.69, 2.37, 9.18], "O111": [1.33, 9.15, 6.57], "Si112": [1.22, 5.77, 3.86]}}, {"charge": "+1", "unpaired_electrons": 1, "carriers": "on or beside the defect", "formation_energy_in_r2scan_ev": 5.86, "correction_included_in_hse06_ev": 0.3, "bonds_of_the_added_Si": "O at 1.77, O at 1.82, Al at 2.44, Al at 2.56, Hf at 2.75 Å", "new_bonds_between_anions": ["O43–Si112 at 1.82 Å", "O45–Si112 at 1.77 Å"], "atoms_with_most_spin": [{"atom": "Si112", "spin": 0.28}, {"atom": "Al24", "spin": 0.28, "from_the_added_atom_angstrom": 2.6, "bonds": "O at 1.76, O at 1.77, O at 1.81, Si at 2.56 Å"}, {"atom": "Al9", "spin": 0.13, "from_the_added_atom_angstrom": 2.4, "bonds": "O at 1.78, O at 1.80, O at 1.84, Si at 2.44 Å"}], "other_minima": [{"uncorrected_energy_over_this_in_hse06_ev": 0.22, "unpaired_electrons": 1}], "unpaired_electrons_tried_in_either_method": [1, 3], "starts": {"HSE06": 2, "r²SCAN": 25}, "largest_force_ev_per_angstrom": 0.025, "relaxed_positions_of_atoms_that_moved_over_0.15_angstrom": {"Al1": [0.89, 10.14, 5.09], "Al3": [4.73, 9.79, 4.42], "Al4": [9.11, 10.78, 9.57], "Al5": [3.96, 2.27, 4.15], "Al8": [7.89, 9.72, 1.06], "Al9": [1.45, 6.07, 6.53], "Al10": [2.29, 4.9, 10.62], "Al12": [4.78, 6.49, 10.52], "Al13": [8.79, 1.39, 0.66], "Al14": [5.08, 5.11, 2.7], "Al15": [1.35, 0.5, 10.3], "Al17": [0.24, 8.86, 10.15], "Al18": [3.86, 2.54, 1.48], "Al19": [1.26, 1.56, 5.28], "Al21": [9.51, 8.46, 3.53], "Al22": [3.5, 9.59, 9.56], "Al24": [3.14, 7.38, 3.82], "Al25": [6.09, 0.85, 5.22], "Al26": [2.45, 7.8, 0.65], "Al27": [3.02, 8.63, 6.78], "Hf30": [9.79, 8.67, 7.02], "Hf32": [9.07, 1.65, 3.59], "Hf34": [1.52, 3.48, 2.91], "Hf35": [6.36, 6.99, 4.54], "Hf37": [5.67, 2.75, 7.44], "Hf38": [8.61, 2.6, 8.52], "Hf40": [0.05, 6.29, 1.11], "Hf41": [8.96, 4.18, 5.87], "Hf42": [8.71, 5.44, 3.08], "O43": [10.57, 7.05, 3.08], "O44": [-0.54, 8.87, 5.05], "O45": [10.18, 5.32, 4.71], "O47": [4.95, 5.41, 1.05], "O48": [6.7, 5.38, 3.23], "O49": [3.61, 5.46, 9.61], "O50": [10.63, 10.98, 10.69], "O52": [8.63, 6.22, 1.12], "O54": [3.28, 8.06, 2.2], "O57": [6.86, 1.24, 6.8], "O59": [5.12, 4.82, 7.46], "O60": [9.92, 0.79, 1.88], "O61": [4.47, 6.22, 3.97], "O62": [2.42, 2.95, 4.71], "O63": [3.54, 8.64, 5.06], "O65": [2.92, 6.91, 7.14], "O66": [4.38, 3.53, 2.9], "O67": [10.46, 11.69, 5.54], "O68": [8.18, 7.37, 3.75], "O69": [5.61, 10.49, 5.77], "O70": [9.06, 0.71, 8.13], "O71": [7.68, 5.81, 5.78], "O73": [7.75, 0.59, 4.58], "O74": [9.35, 2.65, 10.31], "O75": [4.15, 7.89, -0.1], "O76": [10.24, 9.66, 8.61], "O77": [0.68, 8.34, 1.03], "O78": [2.17, 0.13, 4.68], "O79": [2.0, 8.66, 9.91], "O80": [8.41, 5.64, 9.11], "O81": [8.44, 3.58, 3.97], "O82": [9.13, 2.29, 6.2], "O83": [1.1, 10.01, 3.31], "O84": [5.77, 8.64, 3.54], "O86": [0.88, 4.68, 9.63], "O87": [9.22, 9.61, 2.24], "O89": [2.0, 6.09, 0.68], "O90": [4.37, 1.53, 8.52], "O93": [10.49, 4.61, 2.04], "O95": [1.74, -0.18, 1.04], "O97": [7.92, 0.29, 10.69], "O98": [10.21, 7.2, 10.03], "O99": [0.28, 2.28, 3.9], "O100": [2.46, 11.04, 9.22], "O101": [10.09, 4.07, 7.77], "O102": [2.13, 4.56, 7.35], "O103": [8.85, 9.24, 10.56], "O104": [7.44, 3.92, 7.35], "O105": [2.5, 3.46, 0.93], "O106": [5.35, 1.16, 3.61], "O107": [4.84, 2.2, 5.7], "O108": [2.87, 1.64, 2.64], "O110": [6.7, 2.31, 9.22], "O111": [1.36, 9.17, 6.56], "Si112": [1.06, 5.91, 4.13]}}, {"charge": "0", "unpaired_electrons": 0, "carriers": "on or beside the defect", "lowest_of_the_charges_tried_at_fermi_levels": "above 3.98 eV and below 4.58 eV", "formation_energy_in_r2scan_ev": 8.79, "bonds_of_the_added_Si": "O at 1.80, Al at 2.32, Al at 2.46, Hf at 2.67 Å", "new_bonds_between_anions": ["O45–Si112 at 1.80 Å"], "unpaired_electrons_tried_in_either_method": [0, 2], "starts": {"HSE06": 2, "r²SCAN": 34}, "largest_force_ev_per_angstrom": 0.04, "relaxed_positions_of_atoms_that_moved_over_0.15_angstrom": {"Al1": [0.88, 10.12, 5.09], "Al4": [9.13, 10.79, 9.56], "Al5": [3.97, 2.25, 4.16], "Al6": [3.61, 5.44, 7.96], "Al9": [1.49, 5.92, 6.64], "Al10": [2.27, 4.94, 10.67], "Al12": [4.79, 6.52, 10.57], "Al14": [5.04, 5.13, 2.74], "Al15": [1.35, 0.49, 10.31], "Al17": [0.23, 8.85, 10.14], "Al18": [3.84, 2.56, 1.49], "Al19": [1.26, 1.52, 5.33], "Al20": [1.11, 3.33, 8.33], "Al21": [9.4, 8.52, 3.51], "Al24": [2.97, 7.38, 3.81], "Al25": [6.12, 0.85, 5.21], "Al26": [2.41, 7.84, 0.66], "Al27": [2.99, 8.58, 6.79], "Hf30": [9.81, 8.64, 7.0], "Hf32": [9.05, 1.72, 3.57], "Hf34": [1.5, 3.46, 2.96], "Hf35": [6.26, 7.01, 4.57], "Hf36": [5.77, 0.62, 9.97], "Hf37": [5.69, 2.75, 7.44], "Hf38": [8.61, 2.6, 8.47], "Hf40": [0.01, 6.26, 1.11], "Hf41": [8.99, 4.24, 5.84], "Hf42": [8.68, 5.57, 3.08], "O43": [10.24, 7.13, 2.86], "O44": [-0.57, 8.87, 5.02], "O45": [10.11, 5.53, 4.69], "O47": [4.98, 5.44, 1.09], "O48": [6.66, 5.41, 3.31], "O49": [3.63, 5.47, 9.69], "O50": [10.62, 11.01, 10.68], "O51": [6.45, 10.7, 1.64], "O52": [8.56, 6.13, 1.05], "O54": [3.24, 8.11, 2.21], "O56": [1.71, 2.09, 9.54], "O57": [6.89, 1.23, 6.79], "O58": [10.62, 6.72, 7.43], "O59": [5.15, 4.81, 7.51], "O60": [9.94, 0.85, 1.86], "O61": [4.38, 6.25, 3.95], "O62": [2.44, 2.84, 4.76], "O63": [3.49, 8.62, 5.07], "O66": [4.37, 3.53, 2.92], "O67": [10.49, 11.68, 5.6], "O68": [8.03, 7.48, 3.79], "O69": [5.6, 10.5, 5.75], "O70": [9.08, 0.71, 8.11], "O71": [7.66, 5.83, 5.79], "O73": [7.78, 0.61, 4.56], "O74": [9.37, 2.65, 10.27], "O75": [4.13, 7.91, -0.08], "O76": [10.22, 9.65, 8.6], "O77": [0.67, 8.4, 1.01], "O78": [2.17, 0.08, 4.7], "O79": [2.0, 8.65, 9.88], "O80": [8.39, 5.64, 9.1], "O81": [8.47, 3.65, 3.96], "O82": [9.14, 2.33, 6.19], "O83": [1.07, 10.03, 3.31], "O84": [5.71, 8.66, 3.54], "O86": [0.84, 4.69, 9.71], "O87": [9.17, 9.71, 2.24], "O89": [1.99, 6.12, 0.73], "O90": [4.38, 1.53, 8.52], "O91": [7.67, 1.87, 1.93], "O93": [10.51, 4.61, 2.07], "O95": [1.74, -0.19, 1.04], "O98": [10.18, 7.22, 10.04], "O99": [0.27, 2.28, 3.96], "O100": [2.45, 11.04, 9.22], "O101": [10.11, 4.08, 7.78], "O102": [2.22, 4.48, 7.53], "O103": [8.82, 9.25, 10.55], "O104": [7.45, 3.93, 7.32], "O105": [2.49, 3.49, 0.96], "O106": [5.37, 1.17, 3.6], "O107": [4.88, 2.2, 5.69], "O108": [2.87, 1.63, 2.64], "O110": [6.71, 2.3, 9.2], "O111": [1.33, 9.12, 6.56], "Si112": [1.22, 5.72, 4.35]}}, {"charge": "−1", "unpaired_electrons": 1, "carriers": "some trapped elsewhere in the film", "lowest_of_the_charges_tried_at_fermi_levels": "above 4.58 eV and below 5.08 eV", "formation_energy_in_r2scan_ev": 12.55, "correction_included_in_hse06_ev": -0.12, "bonds_of_the_added_Si": "O at 1.81, Al at 2.36, Al at 2.45, Hf at 2.74 Å", "new_bonds_between_anions": ["O43–Si112 at 1.81 Å"], "atoms_with_most_spin": [{"atom": "Hf42", "spin": 0.37, "from_the_added_atom_angstrom": 3.4, "bonds": "O at 2.02, O at 2.06, O at 2.15, O at 2.15, O at 2.16, O at 2.34 Å"}, {"atom": "Hf41", "spin": 0.2, "from_the_added_atom_angstrom": 3.9, "bonds": "O at 1.97, O at 1.99, O at 2.04, O at 2.13, O at 2.21, O at 2.44 Å"}], "other_minima": [{"uncorrected_energy_over_this_in_hse06_ev": 0.9, "unpaired_electrons": 1, "carriers": "on or beside the defect"}, {"uncorrected_energy_over_this_in_hse06_ev": 1.18, "unpaired_electrons": 1, "carriers": "on or beside the defect"}], "unpaired_electrons_tried_in_either_method": [1], "starts": {"HSE06": 3, "r²SCAN": 34}, "largest_force_ev_per_angstrom": 0.028, "relaxed_positions_of_atoms_that_moved_over_0.15_angstrom": {"Al1": [0.88, 10.17, 5.05], "Al2": [2.51, 11.23, 2.95], "Al3": [4.74, 9.79, 4.43], "Al4": [8.91, 10.71, 9.52], "Al5": [4.1, 2.37, 4.05], "Al6": [3.54, 5.52, 7.89], "Al8": [7.9, 9.69, 1.14], "Al9": [1.27, 5.64, 6.39], "Al10": [2.3, 5.0, 10.61], "Al12": [4.81, 6.62, 10.5], "Al13": [8.75, 1.34, 0.71], "Al14": [5.22, 5.13, 2.62], "Al15": [1.24, 0.53, 10.23], "Al17": [0.2, 8.92, 10.14], "Al18": [3.93, 2.51, 1.38], "Al19": [1.46, 1.67, 5.12], "Al20": [0.99, 3.17, 7.69], "Al21": [9.61, 8.35, 3.48], "Al22": [3.5, 9.58, 9.55], "Al23": [10.11, 5.73, 8.92], "Al24": [3.21, 7.38, 3.76], "Al25": [6.1, 0.9, 5.25], "Al26": [2.43, 7.85, 0.68], "Al27": [2.95, 8.53, 6.73], "Hf30": [9.83, 8.6, 6.98], "Hf31": [6.94, 6.03, 7.66], "Hf32": [9.18, 1.6, 3.62], "Hf34": [1.57, 3.54, 2.79], "Hf37": [5.69, 2.84, 7.43], "Hf38": [8.6, 2.62, 8.59], "Hf40": [0.09, 6.16, 0.9], "Hf41": [9.14, 4.23, 5.94], "Hf42": [8.81, 5.36, 3.02], "O43": [10.58, 6.89, 3.0], "O45": [11.13, 4.14, 6.06], "O47": [5.22, 5.55, 0.99], "O48": [6.81, 5.26, 3.31], "O49": [3.61, 5.64, 9.63], "O50": [10.57, 10.95, 10.67], "O51": [6.56, 10.59, 1.91], "O52": [8.67, 6.24, 1.06], "O53": [8.3, 10.07, 6.67], "O54": [3.33, 8.18, 2.18], "O55": [6.0, 7.6, 6.42], "O56": [1.48, 2.08, 9.28], "O57": [6.81, 1.24, 6.86], "O58": [10.53, 6.6, 7.35], "O59": [5.11, 4.9, 7.48], "O60": [9.89, 0.71, 1.88], "O61": [4.59, 6.24, 3.86], "O62": [2.58, 3.03, 4.59], "O63": [3.54, 8.64, 5.05], "O64": [6.1, 6.94, 9.39], "O65": [2.77, 6.77, 6.97], "O66": [4.53, 3.54, 2.73], "O67": [10.39, 11.7, 5.43], "O68": [8.21, 7.33, 3.64], "O69": [5.61, 10.53, 5.77], "O70": [9.02, 0.71, 8.18], "O73": [7.76, 0.72, 4.65], "O74": [9.3, 2.61, 10.4], "O75": [4.14, 7.98, -0.1], "O76": [10.16, 9.66, 8.58], "O77": [0.67, 8.31, 1.01], "O78": [2.18, 0.13, 4.6], "O79": [1.97, 8.67, 9.9], "O80": [8.33, 5.69, 9.16], "O81": [8.72, 3.57, 4.05], "O82": [9.17, 2.32, 6.41], "O83": [1.13, 10.0, 3.27], "O84": [5.77, 8.63, 3.58], "O86": [0.63, 5.05, 10.2], "O87": [9.26, 9.55, 2.25], "O88": [1.76, 1.75, 6.85], "O89": [2.16, 6.12, 0.84], "O90": [4.38, 1.56, 8.49], "O92": [5.21, 1.55, 0.72], "O93": [10.5, 4.51, 1.98], "O94": [4.6, 10.58, 10.71], "O95": [1.72, -0.14, 0.98], "O96": [4.1, 10.47, 2.94], "O99": [0.45, 2.19, 3.73], "O100": [2.49, 11.05, 9.27], "O101": [10.04, 4.04, 8.2], "O102": [2.17, 4.49, 7.74], "O103": [8.79, 9.27, 10.59], "O104": [7.45, 3.97, 7.34], "O105": [2.61, 3.46, 0.79], "O106": [5.38, 1.16, 3.61], "O107": [4.94, 2.35, 5.63], "O108": [2.95, 1.66, 2.55], "O109": [6.84, 10.45, 9.03], "O110": [6.65, 2.41, 9.24], "O111": [1.34, 9.22, 6.55], "Si112": [1.31, 5.99, 3.97]}}, {"charge": "−2", "unpaired_electrons": 0, "lowest_of_the_charges_tried_at_fermi_levels": "above 5.08 eV", "formation_energy_in_r2scan_ev": 16.48, "correction_included_in_hse06_ev": 0.05, "bonds_of_the_added_Si": "Al at 2.31, Hf at 2.60, Al at 2.73, Al at 2.76 Å", "shortest_new_or_shortened_unbridged_contacts_between_the_films_cations": ["Al24–Hf40 at 3.00 Å"], "other_minima": [{"uncorrected_energy_over_this_in_hse06_ev": 0.09, "unpaired_electrons": 0}], "unpaired_electrons_tried_in_either_method": [0], "starts": {"HSE06": 2, "r²SCAN": 16}, "largest_force_ev_per_angstrom": 0.042, "relaxed_positions_of_atoms_that_moved_over_0.15_angstrom": {"Al1": [1.3, 9.86, 5.03], "Al2": [2.66, 11.46, 3.22], "Al5": [4.25, 2.82, 3.88], "Al6": [3.48, 5.49, 8.06], "Al7": [0.18, 10.31, 1.81], "Al9": [1.48, 5.83, 6.39], "Al10": [2.0, 5.17, 10.86], "Al11": [8.73, 0.42, 6.17], "Al13": [8.81, 1.68, 0.68], "Al14": [6.07, 5.07, 1.76], "Al16": [6.0, 1.01, 2.04], "Al17": [0.09, 8.7, 10.28], "Al18": [4.35, 3.2, 0.92], "Al19": [0.93, 1.17, 5.45], "Al20": [1.05, 3.41, 8.36], "Al21": [9.39, 8.43, 3.54], "Al22": [3.43, 9.51, 9.57], "Al23": [10.12, 5.88, 8.91], "Al24": [3.98, 7.0, 3.0], "Al25": [6.24, 0.57, 4.99], "Al26": [2.24, 7.87, 0.71], "Hf32": [9.02, 1.85, 3.52], "Hf34": [1.09, 2.48, 2.04], "Hf35": [6.61, 6.89, 4.62], "Hf38": [8.53, 2.59, 8.32], "Hf39": [4.99, 9.13, 1.42], "Hf40": [1.19, 5.98, 3.39], "Hf42": [9.0, 5.03, 2.3], "O43": [9.85, 6.82, 2.85], "O44": [-0.02, 8.48, 4.82], "O45": [10.86, 5.38, 5.18], "O47": [5.3, 4.49, 0.19], "O48": [7.07, 5.53, 3.19], "O49": [3.31, 5.75, 9.79], "O50": [10.66, 11.25, 10.76], "O52": [7.75, 5.59, 0.83], "O53": [8.33, 9.98, 6.64], "O54": [3.17, 8.31, 2.15], "O58": [10.66, 6.77, 7.42], "O60": [9.96, 0.87, 1.88], "O61": [4.99, 6.48, 1.59], "O62": [0.58, 4.41, 2.53], "O63": [3.11, 8.92, 5.14], "O66": [5.09, 3.65, 2.49], "O67": [10.55, 11.28, 5.76], "O68": [7.87, 8.24, 4.3], "O70": [8.97, 0.68, 8.01], "O71": [7.95, 5.96, 5.9], "O73": [7.93, 0.47, 4.44], "O74": [9.33, 2.56, 10.05], "O75": [4.06, 7.95, -0.15], "O76": [10.19, 9.64, 8.71], "O77": [0.7, 8.72, 1.1], "O78": [2.24, 0.12, 4.85], "O79": [1.87, 8.58, 9.9], "O80": [8.38, 5.6, 9.02], "O81": [8.71, 3.83, 3.93], "O82": [9.25, 2.25, 5.91], "O83": [1.25, 10.31, 3.24], "O84": [5.28, 8.21, 3.57], "O86": [0.75, 4.7, 9.71], "O87": [9.19, 9.71, 2.34], "O89": [1.85, 6.21, 1.16], "O91": [7.55, 1.82, 1.97], "O92": [5.07, 1.6, 0.62], "O93": [9.59, 3.18, 1.56], "O94": [4.5, 10.58, 10.73], "O95": [1.82, 0.66, 1.13], "O96": [4.15, 10.55, 2.98], "O98": [10.01, 7.19, 10.14], "O99": [0.43, 2.0, 3.92], "O100": [2.46, 11.06, 9.28], "O102": [2.14, 4.49, 7.47], "O105": [2.59, 3.48, 0.78], "O106": [5.44, 1.35, 3.66], "O107": [4.53, 2.7, 5.61], "O108": [2.88, 1.98, 3.02], "Si112": [3.44, 5.37, 4.55]}}]}